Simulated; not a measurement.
{"formula": "LiV3O8", "space_group": "P2_1/m", "property": "relaxed structure and ground state", "method": {"name": "MS2", "program": "VASP 6.6.1", "in_general": "The crystal is relaxed with density functional theory in VASP, a plane-wave PAW code, using MS2, a meta-GGA functional, with spin. DFT starts from a learned potential's guess (PET-MAD or PET-OMat) where that lies near the starting structure, and from the starting structure too where the guess goes far. A few collinear magnetic orders are tried wherever a moment survives, and the relaxation keeps the starting symmetry unless such an order lowers it. All this is at 0 K, for perfectly ordered crystals, without zero-point energy, spin–orbit coupling, a Hubbard U or long-range dispersion forces. VASP gives the energies, forces and stresses, and our own optimiser moves the atoms and the cell, with the stress corrected for the finite cutoff. In our tests, runs on one structure settled in states up to 0.17 eV per atom apart, and volumes were up to 8% too small."}, "structure": {"cell": {"a": 6.695, "b": 3.556, "c": 11.705, "beta": 104.66}, "sites": [["Li", "2e", 0.1841, 0.25, 0.182], ["V", "2e", 0.6955, 0.25, 0.0386], ["V", "2e", 0.7309, 0.25, 0.3071], ["V", "2e", 0.8716, 0.25, 0.5809], ["O", "2e", 0.0506, 0.25, 0.4287], ["O", "2e", 0.1816, 0.25, 0.6753], ["O", "2e", 0.3933, 0.25, 0.9587], ["O", "2e", 0.5038, 0.25, 0.2201], ["O", "2e", 0.6698, 0.25, 0.4514], ["O", "2e", 0.7664, 0.25, 0.6896], ["O", "2e", 0.8223, 0.25, 0.9383], ["O", "2e", 0.8742, 0.25, 0.1739]], "relaxed_in": "MS2", "starting_structure": "a calculated one from the Materials Project", "before_relaxation": {"space_group": "P2_1/m", "cell": {"a": 6.658, "b": 3.557, "c": 11.718, "beta": 104.44}, "sites": [["Li", "2e", 0.1839, 0.25, 0.1822], ["V", "2e", 0.6966, 0.25, 0.0385], ["V", "2e", 0.7292, 0.25, 0.307], ["V", "2e", 0.8699, 0.25, 0.5809], ["O", "2e", 0.0508, 0.25, 0.4286], ["O", "2e", 0.1827, 0.25, 0.6751], ["O", "2e", 0.3929, 0.25, 0.9582], ["O", "2e", 0.5001, 0.25, 0.2186], ["O", "2e", 0.6666, 0.25, 0.4515], ["O", "2e", 0.764, 0.25, 0.691], ["O", "2e", 0.8253, 0.25, 0.9375], ["O", "2e", 0.8752, 0.25, 0.1745]]}}, "values": {"volume_Å3_per_atom": 11.23, "density_g_per_cm3": 3.55, "formation_energy_eV_per_atom": -2.372, "band_gap_eV": 1.86, "least_direct_gap_eV": 2.2, "magnetic_order": "none"}, "notes_on_the_results": {"notes": ["Relaxed LiV₃O₈: space group P2_1/m, 24 atoms in the primitive cell, 11.23 Å³ per atom, 3.55 g/cm³", "Neighbours: Li has 6 O at 2.05 to 2.30 Å [LiO₆ octahedron, uneven bonds, angles 77 to 104°]. V1 has 5 O at 1.61 to 2.00 Å [distorted VO₅ square pyramid]. V2 has 6 O (1 at 1.60 and 5 at 1.84 to 2.25 Å) [VO₆ octahedron, uneven bonds, angles 73 to 107°]. V3 has 6 O (4 at 1.60 to 1.86, 1 at 2.09 and 1 at 2.39 Å) [VO₆ octahedron, uneven bonds, angles 76 to 107°]. O1 has 4 V (2 at 1.86, 1 at 2.25 and 1 at 2.39 Å, the nearest two 145° apart). O2 and O3 have 3 V at 1.87 to 2.09 Å. O4 has 1 V at 1.60 Å and 1 Li at 2.07 Å. O5 has 2 V at 1.76 and 1.84 Å (119° apart). O6 and O7 have 1 V at 1.60 to 1.61 Å and 2 Li at 2.26 to 2.30 Å. O8 has 2 V at 1.73 and 2.03 Å and 1 Li at 2.05 Å. The shortest V–V distance is 3.09 Å, Li–V 3.28 Å and Li–Li 3.56 Å.", "Formation energy: −2.372 eV per atom, from bcc Li (space group Im-3m), bcc V (space group Im-3m) and O₂ molecules.", "Magnetism: no moments survive from a start with parallel spins.", "Band gap (MS2): 1.86 eV, indirect, from a point near k = (0.5, 0.45, −0.48) to the zone-boundary point k = (0.5, 0, 0). The least direct gap is 2.20 eV, at a point near k = (0.3, 0, 0). Here k is in the reciprocal axes of the conventional cell."]}, "run_times": {"this_calculation": ["The learned potential PET-OMat, first guess at the structure, which DFT may not use (24 atoms): 15 s on 4 vCPUs (AMD EPYC).", "VASP, MS2 single point (24 atoms, 18 k-points, spin-polarised, light settings): 17 min on 4 vCPUs (AMD EPYC).", "VASP, MS2 single point (24 atoms, 72 k-points): 5.9 min on 16 vCPUs (Intel Xeon).", "The learned potential PET-OMat, finite-difference Hessian to precondition DFT's relaxation (24 atoms): 15 s on 4 vCPUs (AMD EPYC).", "VASP, MS2 relaxation (24 atoms, 18 k-points, 5 steps): 9.0 min on 16 vCPUs (Intel Xeon).", "VASP, MS2 single point with band energies (24 atoms, 40 k-points, bands at 134 k-points): 17 min on 16 vCPUs (Intel Xeon).", "Together these used 9.7 vCPU-hours."]}}